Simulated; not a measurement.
{"formula": "SrMgNi8Sn4", "space_group": "I422", "property": "Mössbauer parameters", "of": {"nucleus": "119Sn"}, "method": {"name": "r²SCAN", "program": "dft", "known_error": "In our tests its isomer shifts missed 27 measured ones by 0.12 mm/s on average, and its splittings were typically a quarter off, and too large for tin(II)."}, "notes": ["The parameters are for atoms at rest. Velocities are for the γ ray of 23.87 keV. The splitting has the sign of eQVzz, for the excited level's tabulated quadrupole moment Q of −132 mb (Stone, IAEA, INDC(NDS)-0833, 2021).", "The isomer shift is against CaSnO₃ or SnO₂, from the density at the nucleus by a straight line that is fitted to the measured shifts of 27 sites. How well it ranks similar crystals hasn't been tested.", "Spin–orbit coupling is left out, which can move the gradients at and beside Sn. In our tests it moved some heavy elements' by next to nothing, and Bi's in Bi₂Se₃ by over half."], "structure": {"cell": {"a": 7.609, "c": 7.819}, "sites": [["Sr", "2a", 0, 0, 0], ["Mg", "2b", 0, 0, 0.5], ["Ni", "16k", 0.1357, 0.3503, 0.5841], ["Sn", "8j", 0.3444, 0.8444, 0.25]], "relaxed_in": "r²SCAN", "starting_structure": "a calculated one, made by putting other elements into a structure from the Materials Project or the Crystallography Open Database and relaxing it with the learned potential PET-OMat"}, "values": {"sites": {"Sn": {"isomer_shift_mm_per_s": 1.49, "quadrupole_splitting_mm_per_s": -1.12, "Vzz_1e21_V_per_m2": 12.9, "asymmetry": 0.57, "Vzz_axis": "at right angles to c"}}}, "ground_state": {"method": "r²SCAN", "program": "dft", "energy_above_hull_meV_per_atom": 43, "magnetic_order": "none"}, "notes_on_the_results": {"notes": ["By Löwdin's projections, Sn's valence shell holds 1.41 s and 3.18 p electrons, of which the p orbital along the axis of Vzz holds 1.03 electrons, and the two across it 1.08 each on average. These counts move charge from anions to cations, so they compare only between sites with like neighbours, and to about 0.03 electron. In our tests an imbalance of under 0.2 electron followed the gradient poorly. In a few test crystals an s electron was worth about +3.6 mm/s of shift, and a p electron −0.4."]}, "run_times": {"this_property": ["r²SCAN single point with electric field gradients (14 atoms, 864 k-points): 51 s on 16 vCPUs (Intel Xeon).", "r²SCAN single point with electric field gradients (14 atoms, 8×8×8 k-mesh): 84 s on 4 vCPUs (Intel Xeon).", "r²SCAN single point (14 atoms, 8×8×8 k-mesh): 2.1 min on 4 vCPUs (Intel Xeon).", "Together these used 27 vCPU-minutes."]}}